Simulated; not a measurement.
{"formula": "CaAlSiN3", "space_group": "Cc", "property": "relaxed structure and ground state", "method": {"name": "optB86b-vdW", "program": "VASP 6.6.1", "in_general": "The crystal is relaxed with density functional theory in VASP, a plane-wave PAW code, using optB86b-vdW, a nonlocal van der Waals functional, with spin. DFT starts from a learned potential's guess (PET-MAD or PET-OMat) where that lies near the starting structure, and from the starting structure too where the guess goes far. A few collinear magnetic orders are tried wherever a moment survives, and the relaxation keeps the starting symmetry unless such an order lowers it. All this is at 0 K, for perfectly ordered crystals, without zero-point energy, spin–orbit coupling or a Hubbard U. VASP gives the energies, forces and stresses, and our own optimiser moves the atoms and the cell, with the stress corrected for the finite cutoff.", "caveats": ["Al and Si are usually mixed on one site. Here they are ordered, in Cc."]}, "values": {"volume_Å3_per_atom": 11.79, "density_g_per_cm3": 3.22, "formation_energy_eV_per_atom": -1.484, "band_gap_eV": 3.37, "least_direct_gap_eV": 3.4, "magnetic_order": "none"}, "structure": {"cell": {"a": 9.88, "b": 5.667, "c": 5.052, "beta": 90.15}, "sites": [["Ca", "4a", 0, 0.1862, 0], ["Al", "4a", 0.1761, 0.3402, 0.4675], ["Si", "4a", 0.3283, 0.1576, 0.9723], ["N", "4a", -0.005, 0.2491, 0.5095], ["N", "4a", 0.2148, 0.3595, 0.1032], ["N", "4a", 0.2935, 0.1166, 0.629]], "relaxed_in": "optB86b-vdW", "starting_structure": "a guess, made by putting its elements into the structure of NaSi2N3 from the Materials Project", "before_relaxation": {"space_group": "Cc", "cell": {"a": 9.791, "b": 5.683, "c": 5.047, "beta": 90}, "sites": [["Ca", "4a", 0, 0.1641, 0], ["Al", "4a", 0.1707, 0.3461, 0.4715], ["Si", "4a", 0.3293, 0.1539, 0.9715], ["N", "4a", 0, 0.2733, 0.5141], ["N", "4a", 0.2191, 0.3747, 0.124], ["N", "4a", 0.2809, 0.1253, 0.624]]}}, "notes_on_the_results": {"notes": ["Relaxed CaAlSiN₃: space group Cc, 12 atoms in the primitive cell, 11.79 Å³ per atom, 3.22 g/cm³", "Neighbours: Ca has 5 N at 2.39 to 2.60 Å [1 more N at 3.20 Å]. Al has 4 N (2 at 1.87, 1 at 1.88 and 1 at 1.90 Å) [AlN₄ tetrahedron, angles 105 to 114°]. Si has 4 N (1 at 1.73, 1 at 1.74 and 2 at 1.78 Å) [SiN₄ tetrahedron, angles 106 to 114°]. N1 has 1 Si at 1.74 Å, 1 Al at 1.87 Å (Si–N–Al 144°) and 3 Ca (1 at 2.47, 1 at 2.50 and 1 at 2.60 Å). N2 has 1 Si at 1.73 Å, 2 Al at 1.87 and 1.88 Å and 1 Ca at 2.39 Å. N3 has 2 Si at 1.78 Å, 1 Al at 1.90 Å and 1 Ca at 2.42 Å. The shortest Ca–Al distance is 3.06 Å, Ca–Si 3.06 Å, Si–Si 3.09 Å, Al–Si 3.10 Å, Al–Al 3.11 Å and Ca–Ca 3.29 Å.", "Formation energy: −1.484 eV per atom, from fcc Ca (space group Fm-3m), fcc Al (space group Fm-3m), Si (space group Fd-3m) and N₂ molecules.", "Magnetism: no moments survive from a start with parallel spins.", "Band gap (optB86b-vdW): 3.37 eV, indirect, from a point near k = (0, 0, 0.17) to Γ. At their nearest, the two edges' k-points lie 0.21 Å⁻¹ apart. The least direct gap is 3.40 eV, at Γ. Here k is in the reciprocal axes of the conventional cell."]}, "run_times": {"this_calculation": ["The learned potential PET-MAD, first guess at the structure, which DFT may not use (12 atoms): 11 s on 4 vCPUs (AMD EPYC).", "VASP, optB86b-vdW single point, 2 runs (12 atoms): 30 s (36 k-points, spin-polarised, light settings) and 73 s (144 k-points) on 16 vCPUs.", "The learned potential PET-OMat, finite-difference Hessian to precondition DFT's relaxation (12 atoms): 17 s on 4 vCPUs (Intel Xeon).", "VASP, optB86b-vdW relaxation (12 atoms, 36 k-points, 3 steps): 65 s on 16 vCPUs (AMD EPYC).", "VASP, optB86b-vdW single point with band energies (12 atoms, 72 k-points, bands at 136 k-points): 89 s on 16 vCPUs (AMD EPYC).", "Together these used 70 vCPU-minutes."]}}